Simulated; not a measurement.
{"formula": "LaAtBr2", "space_group": "P2_1/m", "property": "electric field gradients and quadrupole couplings", "method": {"name": "r²SCAN+rVV10", "program": "dft", "known_error": "In our tests on 74 crystals, 83 quadrupole couplings of various elements lay typically 10% from the measured ones, and within 25% four times in five, though small ones can be far off."}, "notes": ["The gradients are for atoms at rest. Vzz is the tensor's principal value of largest size. A coupling is the size of eQVzz/h, for the isotope's tabulated quadrupole moment Q (Stone, IAEA, INDC(NDS)-0833, 2021). A site's number counts its element's sites in the structure's order.", "Spin–orbit coupling is left out, which can move the gradients at and beside At. In our tests it moved some heavy elements' by next to nothing, and Bi's in Bi₂Se₃ by over half.", "We haven't compared a gradient at At with measurement, so the known error doesn't cover it.", "The remaining notes are on the crystal's structure and ground state.", "Nearly all the compounds of At from which the hull is built are copies of like elements' compounds, so a missing competing phase is likelier than usual.", "Spin–orbit coupling, left out unless a result names it, is strong in At. In our r²SCAN tests it raised four astatides' formation energies by 0.2 eV per At atom, lowered KAtF₄'s by as much, and narrowed the astatides' gaps by up to 0.9 eV.", "The gap of a halide in r²SCAN+rVV10 is typically 25 to 35% too narrow, by our tests.", "With spin–orbit coupling a gap in r²SCAN+rVV10 is usually too narrow, so it needn't be nearer the real one than the gap without."], "caution": "Some of these results are doubtful; see the notes after them.", "values": {"sites": {"La": {"Vzz_1e21_V_per_m2": 3.33, "asymmetry": 0.98, "isotope": "139La", "quadrupole_coupling_size_MHz": 16.6, "highest_NQR_line_MHz": 3.18}, "At": {"Vzz_1e21_V_per_m2": -19.1, "asymmetry": 0.94}, "Br1": {"Vzz_1e21_V_per_m2": -9.46, "asymmetry": 0.42, "Vzz_axis": "at 70° to its shortest bond (to La)", "isotope": "79Br", "quadrupole_coupling_size_MHz": 70.6, "highest_NQR_line_MHz": 36.3}, "Br2": {"Vzz_1e21_V_per_m2": -9.27, "asymmetry": 0.53, "Vzz_axis": "at 74° to its shortest bond (to La)", "isotope": "79Br", "quadrupole_coupling_size_MHz": 69.2, "highest_NQR_line_MHz": 36.2}}}, "structure": {"cell": {"a": 7.791, "b": 4.607, "c": 8.355, "beta": 114.88}, "sites": [["La", "2e", 0.1746, 0.25, 0.3391], ["At", "2e", 0.7593, 0.25, 0.9306], ["Br", "2e", 0.0987, 0.25, 0.6821], ["Br", "2e", 0.6035, 0.25, 0.4085]], "relaxed_in": "r²SCAN+rVV10", "starting_structure": "a guess, made by putting other elements into another crystal's structure, with its cell estimated from like compounds, by learned potentials and a fit to DFT's volumes"}, "ground_state": {"method": "r²SCAN+rVV10", "program": "dft", "energy_above_hull_meV_per_atom": 1, "magnetic_order": "none"}, "notes_on_the_results": {"notes": ["By Löwdin's projections, Br1's p orbital along the axis of Vzz holds 1.85 electrons, and the two across it 1.76 each on average; Br2's p orbital along the axis of Vzz holds 1.85 electrons, and the two across it 1.76 each on average. These counts move charge from anions to cations, so they compare only between sites with like neighbours, and to about 0.03 electron. In our tests an imbalance of under 0.2 electron followed the gradient poorly.", "Where the asymmetry is near 1, Vzz's sign and axis say little."]}, "run_times": {"this_property": ["r²SCAN+rVV10 single point with electric field gradients (8 atoms, 144 k-points): 45 s on 4 vCPUs (Intel Xeon).", "r²SCAN+rVV10 single point (8 atoms, 144 k-points): 52 s on 4 vCPUs (Intel Xeon).", "Together these used 6.5 vCPU-minutes."]}}